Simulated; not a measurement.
{"formula": "Mg2IrAl", "space_group": "P6_3/mmc", "property": "plasma frequency and Fermi velocity", "method": {"name": "r²SCAN", "program": "The DFT code and BoltzTraP2 26.3.1", "known_error": "In our tests on 28 metals, its plasma frequencies missed the measured ones by 13% in the median and were mostly too high, most of all in the magnets Fe and FeSn, at 1.7 and 2.6 times the measured."}, "notes": ["BoltzTraP2 interpolated the bands from 288 irreducible k-points. The sums over the Fermi surface are at 300 K, without spin–orbit coupling. The plasma frequency is Drude's, unscreened. All electrons are taken to have one mean free path λ, which isn't calculated. Correlations that make electrons heavier are left out."], "values": {"plasma_frequency_eV": 5.09, "rms_fermi_velocity_1e5_m_per_s": 5.43, "resistivity_times_mean_free_path_1e-16_ohm_m2": 11.9, "lowest_plasma_frequency_eV": 4.06, "highest_plasma_frequency_eV": 5.53, "resistivity_times_mean_free_path_along_best_axis_1e-16_ohm_m2": 11.4, "resistivity_times_mean_free_path_along_worst_axis_1e-16_ohm_m2": 13.2}, "structure": {"cell": {"a": 4.328, "c": 8.575}, "sites": [["Mg", "4f", "1/3", "2/3", 0.5804], ["Ir", "2c", "1/3", "2/3", 0.25], ["Al", "2b", 0, 0, 0.25]], "relaxed_in": "r²SCAN", "starting_structure": "a calculated one from the Alexandria database"}, "ground_state": {"method": "r²SCAN", "program": "dft", "energy_above_hull_meV_per_atom": 0, "magnetic_order": "none"}, "notes_on_the_results": {"notes": ["The plasma frequency is 5.53 eV in the ab plane and 4.06 along c, with a root mean square of 5.09. On their own k-mesh, these sums have 0.58 states per eV and atom at the Fermi level.", "The resistivity times λ is 11.4 × 10⁻¹⁶ Ω m² in the ab plane and 13.2 along c, with a harmonic mean of 11.9."]}, "run_times": {"this_property": ["r²SCAN single point with band energies, 2 runs (8 atoms, 405 k-points): 11 s (bands at 64 k-points) and 17 s (bands at 135 k-points) on 4 vCPUs (AMD EPYC).", "BoltzTraP2, band interpolation and Boltzmann transport, 3 runs (8 atoms, 5 bands): from 9 s (64 irreducible k-points) to 12 s (288 irreducible k-points) on 4 vCPUs (AMD EPYC), summing to 32 s.", "r²SCAN single point with band energies, 3 runs (8 atoms, 405 k-points): from 7 s (bands at 288 k-points) to 9 s (bands at 320 k-points) on 16 vCPUs (AMD EPYC), summing to 24 s.", "Together these used 10 vCPU-minutes."]}}